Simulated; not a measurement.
{"formula": "LaMgNi10", "space_group": "Pmmm", "property": "orbital make-up of the electronic states", "method": {"name": "r²SCAN, with Löwdin's projections of the states", "program": "our DFT code", "known_error": "In our tests on 61 crystals, our DFT code and VASP agreed within 0.05 eV on a centre and 1 point on a share nine times in ten, but another choice of orbitals often changes a share by 10 to 60% of itself, and typically moves a centre by 0.1 eV, or by 0.3 for an early metal's d and 0.7 for a metal's p."}, "notes": ["Our DFT code projects the states on free atoms' orbitals, made orthogonal by Löwdin's method, and our own script averages over energy, so counts and shares are approximate.", "A shell's centre is the mean energy of the middle 80% of its filled states, over all its element's atoms, and its marks are the means around their 10% and 90% points. Its count includes its share of the bonds, so a formally empty shell has one too.", "Energies are from the Fermi level, and states are counted down to −12 eV, or −17 for La 5d. A shell may have gaps between its marks, so its centre is a mean and needn't be a level. Weight in a distant band can pull a mark far out, and the centre too.", "Densities of states are of both spins, and are converged to about 5%, except beside narrow peaks and in dips. Those at the Fermi level are averaged over about 0.1 eV, so beside a steep edge they take in its tail.", "The rest of the states lies in shells that aren't named, such as most elements' outer s, or in no orbital, as between the atoms. Most metals' empty p shells aren't projected on, so their neighbours' counts and shares take in part of that weight.", "The d shell of La is wide enough to take in part of the neighbours' states, so its weight in the filled states and at the Fermi level can be too high.", "The f shell of La is empty in the free atom, so its count is mixed in from other states, and its weight in the filled states and at the Fermi level depends much on the projection.", "The remaining notes are on the crystal's structure and ground state.", "r²SCAN can give a metal moments that are too large, or that the real one lacks, and can choose the wrong order."], "values": {"filled_shells": {"La 5d": {"electrons_per_atom": 2.6, "centre_eV": -2.9, "lower_mark_eV": -5.2, "upper_mark_eV": -0.9}, "La 4f": {"electrons_per_atom": 0.3, "centre_eV": -1.83, "lower_mark_eV": -3.6, "upper_mark_eV": -0.4}, "Ni 3d": {"electrons_per_atom": 8.8, "centre_eV": -1.94, "lower_mark_eV": -3.6, "upper_mark_eV": -0.5}}, "states_at_the_fermi_level_per_eV_per_atom": 0.8, "mean_states_per_eV_per_atom_in_ranges_from_the_fermi_level": {"−1.5 to 0 eV": 2.09, "−0.3 to 0 eV": 1.07, "0 to 0.3 eV": 0.71, "0 to 1.5 eV": 0.55}, "shares_at_the_fermi_level_percent": {"Ni 3d": 83, "La 5d": 3, "the rest": 14}, "states_at_the_fermi_level_per_eV_per_atom_of_its_element": {"La 5d": 0.25, "La 4f": 0.048, "Ni 3d": 0.79}}, "structure": {"cell": {"a": 3.943, "b": 4.805, "c": 8.383}, "sites": [["La", "1a", 0, 0, 0], ["Mg", "1g", 0, 0.5, 0.5], ["Ni", "1d", 0.5, 0, 0.5], ["Ni", "1f", 0.5, 0.5, 0], ["Ni", "2q", 0, 0, 0.3445], ["Ni", "2r", 0, 0.5, 0.1842], ["Ni", "4v", 0.5, 0.2542, 0.259]], "relaxed_in": "r²SCAN", "starting_structure": "a calculated one from the Alexandria database"}, "ground_state": {"method": "r²SCAN", "program": "our DFT code", "energy_above_hull_meV_per_atom": 58, "magnetic_order": "ferromagnetic"}, "notes_on_the_results": {"notes": ["Within 1.5 eV of the Fermi level the density of states, per eV and atom and averaged over about 0.1 eV, is highest (2.80) at −1.15 eV. Within 1.5 eV of the Fermi level it is lowest (0.35) at +1.00 eV."]}, "run_times": {"this_property": ["Our DFT code, r²SCAN single point with density of states (12 atoms, 360 k-points, 1,904-point k-mesh for the density of states, spin-polarised): 67 s on 16 vCPUs (AMD EPYC)."]}}